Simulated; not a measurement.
{"formula": "Ta12Sn3Bi", "space_group": "Pmmm", "property": "orbital make-up of the electronic states", "method": {"name": "r²SCAN, with Löwdin's projections of the states", "program": "our DFT code", "known_error": "In our tests on 61 crystals, our DFT code and VASP agreed within 0.05 eV on a centre and 1 point on a share nine times in ten, but another choice of orbitals often changes a share by 10 to 60% of itself, and typically moves a centre by 0.1 eV, or by 0.3 for an early metal's d and 0.7 for a metal's p."}, "notes": ["Our DFT code projects the states on free atoms' orbitals, made orthogonal by Löwdin's method, and our own script averages over energy, so counts and shares are approximate.", "A shell's centre is the mean energy of the middle 80% of its filled states, over all its element's atoms, and its marks are the means around their 10% and 90% points. Its count includes its share of the bonds, so a formally empty shell has one too.", "Energies are from the Fermi level, and states are counted down to −17 eV. A shell may have gaps between its marks, so its centre is a mean and needn't be a level. Weight in a distant band can pull a mark far out, and the centre too.", "Densities of states are of both spins, and are converged to about 5%, except beside narrow peaks and in dips. Those at the Fermi level are averaged over about 0.1 eV, so beside a steep edge they take in its tail.", "The rest of the states lies in shells that aren't named, such as most elements' outer s, or in no orbital, as between the atoms. Most metals' empty p shells aren't projected on, so their neighbours' counts and shares take in part of that weight.", "These states are calculated without spin–orbit coupling, which would split Bi 6p, Sn 5p and Ta 5d.", "The remaining notes are on the crystal's structure and ground state.", "r²SCAN puts grey tin, the reference for Sn, about 0.1 eV per atom too far below white tin, the metal (against the real difference in Mehl et al., arXiv:2010.07168). So a metal's formation energy can be about 0.1 eV too high for each Sn atom, as our fit to measured intermetallics also finds, with a wide scatter. That changes its energy above the hull only where elemental Sn is a competing phase."], "values": {"filled_shells": {"Ta 5d": {"electrons_per_atom": 4.1, "centre_eV": -1.89, "lower_mark_eV": -4.7, "upper_mark_eV": -0.3}, "Sn 5s": {"electrons_per_atom": 1.2, "centre_eV": -8.61, "lower_mark_eV": -9.5, "upper_mark_eV": -5.1}, "Sn 5p": {"electrons_per_atom": 3.0, "centre_eV": -3.57, "lower_mark_eV": -5.8, "upper_mark_eV": -1.2}, "Bi 6s": {"electrons_per_atom": 1.5, "centre_eV": -12.49, "lower_mark_eV": -12.7, "upper_mark_eV": -8.8}, "Bi 6p": {"electrons_per_atom": 3.4, "centre_eV": -4.5, "lower_mark_eV": -6.1, "upper_mark_eV": -1.7}}, "states_at_the_fermi_level_per_eV_per_atom": 0.97, "mean_states_per_eV_per_atom_in_ranges_from_the_fermi_level": {"−1.5 to 0 eV": 0.99, "−0.3 to 0 eV": 1.26, "0 to 0.3 eV": 0.56, "0 to 1.5 eV": 0.4}, "shares_at_the_fermi_level_percent": {"Ta 5d": 87, "Sn 5p": 3, "Bi 6p": 1, "the rest": 8}, "states_at_the_fermi_level_per_eV_per_atom_of_its_element": {"Ta 5d": 1.13, "Sn 5s": 0.017, "Sn 5p": 0.16, "Bi 6s": 0.012, "Bi 6p": 0.093}}, "structure": {"cell": {"a": 5.309, "b": 5.308, "c": 10.606}, "sites": [["Ta", "2m", 0, 0.2511, 0], ["Ta", "2n", 0, 0.2476, 0.5], ["Ta", "2s", 0.5, 0, 0.1248], ["Ta", "2s", 0.5, 0, 0.3735], ["Ta", "4x", 0.2489, 0.5, 0.2474], ["Sn", "1f", 0.5, 0.5, 0], ["Sn", "2q", 0, 0, 0.2496], ["Bi", "1h", 0.5, 0.5, 0.5]], "relaxed_in": "r²SCAN", "starting_structure": "a guess, made by putting other elements into a structure that a learned potential had relaxed, and scaling its cell"}, "ground_state": {"method": "r²SCAN", "program": "our DFT code", "energy_above_hull_meV_per_atom": 66, "magnetic_order": "none"}, "notes_on_the_results": {"notes": ["Within 1.5 eV of the Fermi level the density of states, per eV and atom and averaged over about 0.1 eV, is highest (1.28) at −0.65 eV. It stays above half of that from −0.93 to +0.13 eV. Within 1.5 eV of the Fermi level it is lowest (0.21) at +0.50 eV."]}, "run_times": {"this_property": ["Our DFT code, r²SCAN single point with density of states (16 atoms, 196 k-points, 1,183-point k-mesh for the density of states): 1.7 min on 16 vCPUs (Intel Xeon)."]}}